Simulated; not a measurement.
{"formula": "Y2FePtC", "space_group": "P4/mmm", "property": "magnetocrystalline anisotropy and orbital moments", "method": {"name": "r²SCAN with spin–orbit coupling, in the projected form, by second variation, summed by tetrahedra", "program": "dft", "known_error": "On 20 ferromagnetic metals in our tests, given their measured structures and orders, it had the measured easy direction for 16 and the anisotropy constant within a factor of two for 10, but another order can reverse its sign. r²SCAN has no unique form for spins that can tilt. On 60 random magnets with small cells, in the DFT code but with smearing, older PAW data and coarser k-meshes, the spin–orbit part in its multicollinear form, which we trust less, differed from the projected form's by a median of 21%, and had the other sign for 6. In the projected form, second variation came within 10% of self-consistent runs for 56 of the 58 of those that had both."}, "notes": ["In the calculated order, spins are opposed in all of the Fe–Fe pairs at 3.69 Å and in none at 4.93 Å. The real crystal's pattern can be another.", "With so heavy an element, second variation can be a third off a self-consistent result.", "The anisotropy is for 0 K, and includes the dipolar energy. We haven't tested the orbital moments against measurements.", "The remaining notes are on the crystal's structure and ground state.", "r²SCAN puts the magnetic metals Cr, Fe and Co too low in energy beside many of their compounds, so one that has been made can seem unstable, most of all where that element is among its competing phases.", "r²SCAN can give a metal moments that are too large, or that the real one lacks, and can choose the wrong order."], "structure": {"cell": {"a": 4.935, "c": 3.685}, "sites": [["Y", "2e", 0, 0.5, 0.5], ["Fe", "1a", 0, 0, 0], ["Pt", "1c", 0.5, 0.5, 0], ["C", "1b", 0, 0, 0.5]], "relaxed_in": "r²SCAN", "starting_structure": "a calculated one from the Alexandria database"}, "values": {"anisotropy_constant_MJ_per_m3": -5.24, "anisotropy_energy_meV_per_magnetic_atom": -2.9, "easy_plane_at_right_angles_to": "c", "direction_is_clear_of_the_k_point_error": true, "orbital_moments_μB": {"spins along c": {"Fe": 0.029, "Pt": 0.045}, "spins along a": {"Fe": 0.016, "Pt": 0.027}}}, "ground_state": {"method": "r²SCAN", "program": "dft", "energy_above_hull_meV_per_atom": 62, "magnetic_order": "antiferromagnetic"}, "notes_on_the_results": {"notes": ["Spin–orbit coupling is added to the collinear state by second variation. In r²SCAN the spin moments within atomic spheres are Fe ±2.00, Pt ±0.06 μB.", "The spins lie in the plane at right angles to c. Along c they cost 2.93 meV per magnetic atom more, so K = −5.24 MJ/m³, to within about 0.19 from the k-points and how they are summed.", "In meV per magnetic atom, the energy along a less that along c is made of −3.13 from spin–orbit coupling in second variation with smearing, +0.21 from removing the smearing and −0.01 from the dipolar fields between the atoms (without a sample's shape). Half the change in each element's spin–orbit energy is Y +0.12, Fe −0.05, Pt −3.33, C +0.00. That splits what two elements cause together equally between them, and would add up to the first part if second order were exact.", "Orbital moments are means over a site's atoms, projected on orthogonalised (Löwdin) atomic orbitals, in second variation, and positive where parallel to the atom's spin.", "The dipolar part is summed over the spin density of the run without spin–orbit coupling. It leaves out each atom's field on itself, taking an atom to be all the points that lie nearest to it. With touching spheres as the atoms, it would be −0.02 meV per magnetic atom, in place of −0.01.", "In its projected form, r²SCAN sees the spin density only along the direction that is being tested, so a tilt of the spins away from that direction has no exchange field.", "The finest k-mesh has 1,728 points. The directions' energies are summed on it by tetrahedra, which have no smearing but converge more slowly with the k-mesh. The density, the spin and orbital moments and the elements' shares have a Gaussian smearing of 0.1 eV. The PAW data and the cutoff, of 627 eV, are the defaults of the DFT code."]}, "run_times": {"this_property": ["r²SCAN single point (10 atoms, 216 k-points, spin-polarised): 28 s on 4 vCPUs (Intel Xeon).", "NumPy and SciPy, dipolar sum over the spin density: 7 s on 4 vCPUs (Intel Xeon).", "r²SCAN single point with force-theorem magnetic anisotropy, continued from the converged state (10 atoms, 216 k-points, 1,728-point k-mesh for the non-self-consistent bands, spin-polarised): 3.3 min on 4 vCPUs (Intel Xeon).", "Together these used 15 vCPU-minutes."]}}